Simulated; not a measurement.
{"formula": "CsF", "space_group": "Fm-3m", "property": "band gap", "method": {"name": "HSE06, without phonons or spin–orbit coupling, but for the values that name the coupling", "program": "dft"}, "structure": {"cell": {"a": 6.012}, "sites": [["Cs", "4a", 0, 0, 0], ["F", "4b", 0.5, 0.5, 0.5]], "relaxed_in": "r²SCAN", "starting_structure": "a measured one from the Crystallography Open Database"}, "values": {"band_gap_eV": 7.26, "gap_type": "indirect", "valence_top_at": "X", "conduction_bottom_at": "Γ", "least_direct_gap_eV": 7.53, "least_direct_gap_at": "X", "band_gap_with_spin_orbit_eV": 7.24}, "measured": ["The measured band gap is 9.9 eV, at an unstated temperature, taken here to be of the form with space group Fm-3m (quoted by Aguado et al., arXiv:cond-mat/9809176, 1998).", "A measured gap includes the effects of vibrations and of spin–orbit coupling, which usually narrow it, and an optical one is lower again by the exciton's binding. Where the gap is indirect, a value that isn't said to be direct or indirect may be the lowest direct gap.", "Measured: band gap 10.0 eV.", "Measured: band gap 9.9 eV.", "Measured: band gap 9.8 eV (rock salt, mostly low-temperature values)."], "ground_state": {"method": "r²SCAN", "program": "dft", "energy_above_hull_meV_per_atom": 0, "band_gap_eV": 6.14, "magnetic_order": "none"}, "notes_on_the_results": {"notes": ["The gap with spin–orbit coupling is HSE06's, less the 0.02 eV that the coupling takes from the gap in r²SCAN on this structure."], "on_the_method": {"known_error": "In our tests on 19 halides to which it gave over 6 eV, HSE06 was 2 eV narrower than the measured gap on average."}}, "run_times": {"this_property": ["HSE06 single point with band energies (2 atoms, 5×5×5 k-mesh, bands at 2 k-points): 6 s on 16 vCPUs (AMD EPYC).", "r²SCAN+SOC single point with band energies (2 atoms, 6×6×6 k-mesh, with a search for the band edges over many further k-points): 4 s on 4 vCPUs (AMD EPYC).", "Together these used 1.9 vCPU-minutes.", "Of these, the runs added for a study of the band edges with spin–orbit coupling (methods run: r²SCAN+SOC) used 16 vCPU-seconds.", "A calculation may also rest on runs that weren't added for it."]}}